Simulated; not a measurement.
{"formula": "Pd8PtAs2", "space_group": "C2/m", "property": "optical response and colour of a metal", "method": {"name": "r²SCAN", "program": "dft", "known_error": "In our tests on 21 metals, its reflectance near 633 nm missed the measured one by 4 percentage points in the median, but by 19 to 28 in copper, TiN and AuAl₂, and in an earlier test by 38 in VN."}, "notes": ["The spectrum is that of independent particles, without local fields or spin–orbit coupling. The free electrons' damping isn't calculated, but taken as 0.1 eV. The transitions between bands are smeared by 0.1 eV, and their lifetimes, which would smooth peaks and dips, are left out.", "A reflectance is a flat surface's at normal incidence, and the colour is that of its mirror reflection in daylight. They and ε are means over polarisations. The film is free-standing and has that mean ε, and the sunlight is AM1.5G. The sphere is far smaller than the wavelength, and a value for a range is a mean over photon energy.", "The lowest plasmon is taken as the first energy at which ε₁ rises through zero with an ε₂ under 2, or under 5 if that zero is sharp."], "values": {"unscreened_plasma_energy_of_free_electrons_eV": 3.43, "least_unscreened_plasma_energy_over_polarisations_eV": 2.97, "polarisation_of_plasmon_and_onset": "in the direction in which the crystal conducts best", "lowest_plasmon_eV": null, "interband_onset_eV": null, "reflectance_percent": {"450 nm": 55, "550 nm": 58, "633 nm": 62, "650 nm": 63}, "permittivity_at_633_nm": {"ε1": -7.7, "ε2": 20}, "interband_ε2": {"0.5 eV": 109, "0.75 eV": 60, "1 eV": 39, "1.25 eV": 32, "1.5 eV": 28, "2 eV": 19, "3 eV": 12, "5 eV": 5.8}, "plasmonic_quality_−ε1/ε2_at_633_nm": 0.39, "colour_CIELAB": {"L*": 81, "a*": 1, "b*": 3, "C*": 3}, "sunlight_absorbed_by_an_opaque_piece_percent": 35, "daylight_through_a_10_nm_film_percent": 24, "width_of_hyperbolic_range_eV": 0.0, "absorption_of_a_small_sphere_in_water_um2_per_um3": {"400 to 700 nm": 17, "700 to 1350 nm": 4.4}, "mean_interband_ε2_from_800_to_2500_nm": 47}, "structure": {"cell": {"a": 14.139, "b": 4.058, "c": 6.418, "beta": 114}, "sites": [["Pd", "4i", 0.0983, 0, 0.4716], ["Pd", "4i", 0.178, 0, 0.9455], ["Pd", "4i", 0.336, 0, 0.7522], ["Pd", "4i", 0.4615, 0, 0.2516], ["Pt", "2a", 0, 0, 0], ["As", "4i", 0.3067, 0, 0.3315]], "relaxed_in": "r²SCAN", "starting_structure": "a calculated one from the Alexandria database"}, "ground_state": {"method": "r²SCAN", "program": "dft", "energy_above_hull_meV_per_atom": 52, "magnetic_order": "none"}, "notes_on_the_results": {"notes": ["The free electrons' plasma energy is 3.43 eV (3.7 at 50° from a, 3.6 along b and 3.0 at 26° from c). The plasmon is given for light polarised in the direction in which the crystal conducts best. That polarisation's ε₁ first rises through zero at 6.89 eV, but with an ε₂ of 4.0 that is too damped to count as a plasmon. With such a loss a zero counts only if its width is under a fifth of its energy, and this one's width is more than that energy. That polarisation has no plasmon up to 24 eV.", "For light polarised in the direction in which the crystal conducts best, the ε₂ of the transitions between bands is already over 1 at 0.3 eV, the lowest energy that is looked at, so no onset is given.", "At 633 nm, depending on the polarisation, the reflectance runs from 60 to 63%, a contrast of 3 points.", "The absorption of a small sphere of it in water has no strong, clear peak between 0.5 and 5 eV, but rises to 80 μm² per μm³ by 5 eV. The sphere's plasmon needs ε₁ near −3.5 and a small ε₂.", "From 6.12 eV to 7.33 eV, ε₁ is negative for one polarisation and positive for another, and that is the widest of several such stretches. But to count as hyperbolic it has to be larger in size than ε₂ in both, and no such range is 0.05 eV wide. Within that stretch it comes nearest at 6.56 eV, where ε is −0.77 + 4.3i at 4° from a and 0.23 + 4.4i along b."]}, "run_times": {"this_property": ["r²SCAN single point with independent-particle optics (11 atoms, 384 k-points, 194 bands, k·p interpolation between the k-points): 2.1 min on 16 vCPUs (Intel Xeon)."]}}